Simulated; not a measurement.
{"formula": "CaGa2Al2", "space_group": "I4/mmm", "property": "electron–phonon coupling and superconductivity", "method": {"name": "Harmonic phonons and their coupling to the electrons by linear response in r²SCAN, without spin–orbit coupling, and then the isotropic Eliashberg equations, with an assumed μ* of 0.13, the conventional value (arXiv:cond-mat/9604124), which we take at the phonons' root mean square energy", "program": "dft", "known_error": "In our tests on 39 superconductors it gave 0.3 to 5.5 times the measured transition temperature, and typically 1.3 times, on 20 its λ was typically 1.5 times the value inferred from experiment, and a few metals that hardly superconduct, or don't, got transitions of up to 12 K."}, "notes": ["The mesh of phonons stands for a supercell 12 Å wide. The electrons' smearing of 0.4 eV, with which the phonons were calculated, can hide a weak charge-density wave. For the sums over the Fermi surface, the phonons and their coupling were interpolated onto a much denser mesh.", "Our own script gets the gap at 0 K, which is Δ and not 2Δ, from the isotropic transition by Mitrović's fit, the coherence length from that gap, and the penetration depth from λ and the plasma energy, as means over directions for a crystal without defects."], "values": {"electron_phonon_coupling_lambda": 0.5, "lambda_by_the_element_that_moves": {"Ca": 0.07, "Ga": 0.26, "Al": 0.16}, "three_lowest_branches_share_of_lambda_percent": 41, "most_strongly_coupled_share_of_the_zone_that_gives_half_of_lambda_percent": 30, "superconducting_temperature_K": 1.0, "superconducting_temperature_at_other_mu_star_K": {"0.10": 1.8, "0.16": 0.53}, "superconducting_temperature_anisotropic_K": 1.2, "superconducting_temperature_by_mcmillans_formula_K": 1.3, "superconducting_temperature_by_allen_and_dynes_formula_K": 1.3, "superconducting_gap_meV": 0.16, "gap_spread_percent": 45, "london_penetration_depth_nm": 52, "coherence_length_nm": 640, "sommerfeld_coefficient_with_phonon_enhancement_mJ_per_K2_per_mol_of_formula_units": 5.5, "states_of_both_spins_at_fermi_level_per_eV_per_atom": 0.31, "plasma_energy_eV": 4.7, "root_mean_square_fermi_speed_1e6_m_per_s": 0.73, "coupling_weighted_logarithmic_mean_phonon_energy_meV": 15, "coupling_weighted_root_mean_square_phonon_energy_meV": 21, "lambda_times_mean_square_phonon_energy_meV2": 220, "phonon_energy_below_which_half_of_lambda_lies_meV": 15, "highest_phonon_energy_meV": 37}, "structure": {"cell": {"a": 4.238, "c": 10.969}, "sites": [["Ca", "2a", 0, 0, 0], ["Ga", "4e", 0, 0, 0.3874], ["Al", "4d", 0, 0.5, 0.25]], "relaxed_in": "r²SCAN", "starting_structure": "a measured one from the Crystallography Open Database"}, "ground_state": {"method": "r²SCAN", "program": "dft", "energy_above_hull_meV_per_atom": 0, "magnetic_order": "none"}, "notes_on_the_results": {"notes": ["The anisotropic transition temperature is from equations that let the gap vary over the Fermi surface, and follow the density of states away from the Fermi level. At a quarter of that temperature, the middle 90% of the states at the Fermi level have gaps of 0.13 to 0.21 meV, a spread of 45% of their mean.", "With an eighth of the points on the mesh for the Fermi surface, λ comes out 1% lower, and the transition within 0.1 K. The full mesh's density of states is within 3% of the converged one. The phonons' own mesh wasn't refined. At q = (0.5, 0, 0.5) in the reciprocal axes of the cell that is given, where a distortion would double the primitive cell, the phonons are merely interpolated, so an instability there could be missed."]}, "run_times": {"this_property": ["r²SCAN single point, 2 runs (5 atoms): 5 s (128 k-points) and 7 s (864 k-points) on 4 vCPUs (AMD EPYC).", "r²SCAN relaxation (5 atoms, 400 k-points, 3 steps): 10 s on 4 vCPUs (AMD EPYC).", "r²SCAN DFPT electron–phonon coupling with its ground state, Boltzmann resistivity and Eliashberg equations (5 atoms, 432 k-points, 16-point q-mesh, 8,192-point fine k- and q-mesh): 31 min on 16 vCPUs (AMD EPYC).", "Together these used 8.4 vCPU-hours."]}}